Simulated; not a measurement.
{"material": "amorphous Sn₀.₈Zr₀.₂O₂ on monolayer MoSe₂", "family": "amorphous insulators on monolayer channels", "design": {"channel": "MoSe2", "host": "Sn", "guest": "Zr", "share": 0.2, "nitrogen": 0}, "what": "one cell of amorphous Sn₀.₈Zr₀.₂O₂", "formula": "Sn28Zr7O70", "method": "Quenched from the melt with the learned potential PET-MAD, which also gave the vibrations, and relaxed with its cell in r²SCAN (our DFT code). The gap with vibrations is from one snapshot, so its difference from the gap at rest is noisy. A gap is at Γ. It passes over one filled level for every 20 anions, and up to as many empty ones that are spread over fewer than ten atoms. The optical permittivity is from r²SCAN in VASP.", "check_against_measurements": {"summary": "This method failed its check, against 20 barriers for holes by photoemission on MoS₂ and WS₂ of one or more layers. A change of insulator was 1.31 eV off (root mean square), where 0.5 was allowed and predicting no change gives 1.28. The values were 1.0 eV off, and the worst, one each of TiO₂ and ZnO, 2.5 eV. Three changes of channel on silica were 0.95 eV off, against 0.57. Six conduction edges by internal photoemission were from 0.4 eV too low to 1.4 eV too high. These figures are from before hydrogen was tethered to the anions in the melt. The channel's gap, which the barrier for electrons subtracts, is unchecked, as are the density, the permittivity and the bonds.", "properties": {}}, "caveats": ["By our own rule, a cell is partly crystallised if its cations' strongest Bragg peak is over half a perfect crystal's. Glassy ones have 0.15 to 0.4 of it, and some lie between.", "The hybrid's gaps of these glasses can miss those of real films by about 2 eV either way. Silica's is 9.9 eV against a measured 8.9 (Afanas'ev and Stesmans, 2000)."], "quench_ps": 14.7, "partly_crystallised": false, "density_g_cm3": 5.725, "optical_permittivity_zz": 3.926, "gap_ev": {"r2scan": 2.072, "hse06": 3.101, "dielectric_dependent_pbe0": 3.883, "dielectric_dependent_pbe0_with_vibrations": 3.726}, "cations": {"Sn": {"anions_around": 5.464, "median_bond_angstrom": 2.061}, "Zr": {"anions_around": 6.286, "median_bond_angstrom": 2.12}}, "largest_force_left_ev_angstrom": 0.032, "structure_from_learned_potential": {"lattice_angstrom": [[11.406, 0.0, 0.0], [0.0, 11.406, 0.0], [0.0, 0.0, 11.406]], "sites_fractional": [["Sn", 0.5097, 0.2488, 0.5962], ["O", 0.8605, 0.0775, 0.8549], ["Sn", 0.4848, 0.9464, 0.0039], ["Zr", 0.6277, 0.5333, 0.4507], ["Sn", 0.0772, 0.8528, 0.7135], ["O", 0.2062, 0.6794, 0.366], ["O", 0.4893, 0.0589, 0.6159], ["Sn", 0.0872, 0.157, 0.6524], ["Zr", 0.2315, 0.8406, 0.4148], ["O", 0.1742, 0.9954, 0.6729], ["Sn", 0.2996, 0.1538, 0.0918], ["O", 0.597, 0.9962, 0.1639], ["O", 0.3904, 0.344, 0.705], ["O", 0.8544, 0.5049, 0.9445], ["O", 0.4439, 0.1131, 0.9736], ["O", 0.2012, 0.7465, 0.9919], ["O", 0.7564, 0.5595, 0.5763], ["Sn", 0.1908, 0.51, 0.3591], ["O", 0.6204, 0.7012, 0.3656], ["O", 0.3194, 0.5645, 0.9788], ["O", 0.9902, 0.4281, 0.704], ["Sn", 0.8041, 0.7252, 0.6257], ["O", 0.9661, 0.6325, 0.6186], ["Sn", 0.352, 0.9828, 0.6932], ["Sn", 0.0119, 0.1006, 0.9433], ["O", 0.4438, 0.6207, 0.7759], ["Zr", 0.7713, 0.7185, 0.2792], ["O", 0.6452, 0.902, 0.9417], ["O", 0.3605, 0.9785, 0.1321], ["O", 0.299, 0.0237, 0.3825], ["O", 0.5948, 0.554, 0.9859], ["O", 0.3151, 0.137, 0.765], ["O", 0.3574, 0.8548, 0.5633], ["O", 0.1415, 0.0888, 0.058], ["Sn", 0.8469, 0.1796, 0.4608], ["O", 0.4726, 0.7645, 0.0024], ["O", 0.2151, 0.7382, 0.7458], ["Sn", 0.4374, 0.3308, 0.318], ["Sn", 0.7671, 0.0368, 0.1979], ["O", 0.0502, 0.4535, 0.4365], ["O", 0.3288, 0.4264, 0.4187], ["O", 0.0219, 0.0555, 0.5181], ["Sn", 0.6442, 0.7201, 0.9654], ["Sn", 0.4254, 0.2401, 0.8498], ["O", 0.007, 0.7202, 0.8214], ["Sn", 0.342, 0.723, 0.8763], ["O", 0.4228, 0.1828, 0.2186], ["O", 0.7014, 0.0086, 0.7264], ["Sn", 0.7958, 0.9101, 0.8391], ["O", 0.7485, 0.1805, 0.3035], ["O", 0.3979, 0.8291, 0.3288], ["O", 0.8526, 0.7569, 0.4523], ["O", 0.6818, 0.3426, 0.1193], ["Zr", 0.1515, 0.1184, 0.3896], ["Sn", 0.1553, 0.5792, 0.0564], ["O", 0.6428, 0.817, 0.5838], ["O", 0.4281, 0.4554, 0.198], ["O", 0.6038, 0.3907, 0.3484], ["O", 0.9778, 0.1631, 0.3361], ["O", 0.7975, 0.3077, 0.8546], ["Sn", 0.0253, 0.7956, 0.9806], ["O", 0.0095, 0.276, 0.0061], ["O", 0.1022, 0.5017, 0.899], ["O", 0.805, 0.0076, 0.4763], ["Sn", 0.4382, 0.4517, 0.0309], ["Sn", 0.9195, 0.4755, 0.5437], ["O", 0.3911, 0.8956, 0.8419], ["O", 0.5481, 0.4241, 0.5739], ["O", 0.9037, 0.2089, 0.6297], ["O", 0.5697, 0.9548, 0.407], ["O", 0.1798, 0.2227, 0.5257], ["Sn", 0.0117, 0.238, 0.1778], ["O", 0.7399, 0.7381, 0.8073], ["Sn", 0.5014, 0.7906, 0.4668], ["Sn", 0.449, 0.0077, 0.287], ["O", 0.0889, 0.8239, 0.5368], ["Sn", 0.6478, 0.9972, 0.5594], ["O", 0.9255, 0.3806, 0.2101], ["Sn", 0.7078, 0.4162, 0.9681], ["O", 0.0668, 0.9405, 0.8763], ["O", 0.8218, 0.3569, 0.4528], ["O", 0.7731, 0.5446, 0.3215], ["Sn", 0.9651, 0.3843, 0.8761], ["O", 0.0139, 0.6736, 0.1032], ["O", 0.5397, 0.3545, 0.9288], ["Zr", 0.7595, 0.1803, 0.7398], ["O", 0.9019, 0.1042, 0.1051], ["O", 0.7192, 0.7192, 0.1198], ["O", 0.6841, 0.1801, 0.5604], ["O", 0.5837, 0.2212, 0.7575], ["O", 0.4547, 0.2095, 0.4399], ["O", 0.1736, 0.4741, 0.1894], ["O", 0.1811, 0.219, 0.2363], ["Sn", 0.7649, 0.3693, 0.2683], ["O", 0.4761, 0.6219, 0.5147], ["O", 0.8716, 0.8734, 0.9931], ["Sn", 0.4033, 0.5139, 0.6431], ["O", 0.0617, 0.2145, 0.8111], ["O", 0.8404, 0.8958, 0.2709], ["O", 0.8948, 0.873, 0.6813], ["Zr", 0.1012, 0.5833, 0.7326], ["O", 0.2314, 0.5297, 0.6347], ["O", 0.0974, 0.9338, 0.3359], ["Zr", 0.9533, 0.9057, 0.4374], ["O", 0.3238, 0.3054, 0.9921]]}, "structure_after_r2scan": {"lattice_angstrom": [[11.25, 0.113, 0.456], [0.113, 11.571, -0.078], [0.456, -0.078, 11.345]], "sites_fractional": [["Sn", 0.5132, 0.2524, 0.5935], ["O", 0.8525, 0.0773, 0.8551], ["Sn", 0.4558, 0.9419, 0.9844], ["Zr", 0.6436, 0.5343, 0.4455], ["Sn", 0.075, 0.8515, 0.7169], ["O", 0.2267, 0.6762, 0.363], ["O", 0.4887, 0.0645, 0.6164], ["Sn", 0.0799, 0.1546, 0.6482], ["Zr", 0.2473, 0.8358, 0.4123], ["O", 0.1668, 0.9981, 0.6842], ["Sn", 0.3099, 0.1597, 0.1002], ["O", 0.6146, 0.0017, 0.1719], ["O", 0.3861, 0.3473, 0.7065], ["O", 0.8414, 0.5051, 0.947], ["O", 0.4415, 0.1131, 0.9656], ["O", 0.1747, 0.7453, 0.0016], ["O", 0.7587, 0.5634, 0.576], ["Sn", 0.207, 0.5101, 0.3564], ["O", 0.648, 0.7, 0.369], ["O", 0.2995, 0.5663, 0.9761], ["O", 0.9883, 0.4279, 0.7058], ["Sn", 0.8046, 0.727, 0.6242], ["O", 0.9649, 0.6307, 0.626], ["Sn", 0.3462, 0.9885, 0.6909], ["Sn", 0.0046, 0.1021, 0.9401], ["O", 0.4389, 0.6175, 0.7719], ["Zr", 0.7999, 0.709, 0.2564], ["O", 0.6251, 0.8997, 0.9448], ["O", 0.3618, 0.9844, 0.138], ["O", 0.3129, 0.0216, 0.3888], ["O", 0.5778, 0.5582, 0.9915], ["O", 0.3083, 0.1384, 0.7737], ["O", 0.3635, 0.8573, 0.5635], ["O", 0.1438, 0.1209, 0.0483], ["Sn", 0.8476, 0.1852, 0.4545], ["O", 0.4504, 0.7634, 0.9963], ["O", 0.2086, 0.7349, 0.7494], ["Sn", 0.4531, 0.3287, 0.3159], ["Sn", 0.7788, 0.0276, 0.2079], ["O", 0.0581, 0.461, 0.4353], ["O", 0.3356, 0.4227, 0.4234], ["O", 0.0335, 0.0467, 0.5181], ["Sn", 0.6321, 0.7205, 0.971], ["Sn", 0.4152, 0.2455, 0.8497], ["O", 0.9949, 0.7252, 0.8305], ["Sn", 0.3284, 0.7182, 0.8746], ["O", 0.4372, 0.1835, 0.2164], ["O", 0.6937, 0.0111, 0.7297], ["Sn", 0.7832, 0.9131, 0.8402], ["O", 0.7595, 0.1835, 0.3003], ["O", 0.4214, 0.8294, 0.324], ["O", 0.8701, 0.7544, 0.4515], ["O", 0.6973, 0.3358, 0.1131], ["Zr", 0.1609, 0.1122, 0.3889], ["Sn", 0.1275, 0.5817, 0.0613], ["O", 0.647, 0.8206, 0.5873], ["O", 0.422, 0.451, 0.2004], ["O", 0.6133, 0.3982, 0.3373], ["O", 0.9878, 0.1489, 0.3329], ["O", 0.7869, 0.3143, 0.8448], ["Sn", 0.0013, 0.8002, 0.9901], ["O", 0.9704, 0.2701, 0.0074], ["O", 0.0857, 0.5013, 0.9066], ["O", 0.8143, 0.011, 0.4701], ["Sn", 0.4157, 0.458, 0.0332], ["Sn", 0.922, 0.4736, 0.5484], ["O", 0.3707, 0.8938, 0.8376], ["O", 0.5521, 0.4246, 0.5679], ["O", 0.903, 0.2087, 0.6232], ["O", 0.5816, 0.9546, 0.4098], ["O", 0.1828, 0.2194, 0.5226], ["Sn", 0.0275, 0.2207, 0.1699], ["O", 0.7329, 0.7406, 0.8085], ["Sn", 0.5172, 0.7912, 0.4634], ["Sn", 0.4671, 0.0087, 0.2866], ["O", 0.0985, 0.8236, 0.5393], ["Sn", 0.6518, 0.9972, 0.5606], ["O", 0.9519, 0.367, 0.2215], ["Sn", 0.6921, 0.4192, 0.9672], ["O", 0.06, 0.9393, 0.8885], ["O", 0.8235, 0.3617, 0.4564], ["O", 0.791, 0.5393, 0.3053], ["Sn", 0.9548, 0.3799, 0.8771], ["O", 0.9766, 0.6795, 0.12], ["O", 0.529, 0.3575, 0.9329], ["Zr", 0.7549, 0.1801, 0.7413], ["O", 0.9201, 0.0827, 0.1101], ["O", 0.7094, 0.7171, 0.1202], ["O", 0.6875, 0.1795, 0.5613], ["O", 0.578, 0.226, 0.7555], ["O", 0.4731, 0.2099, 0.4359], ["O", 0.1759, 0.4866, 0.1875], ["O", 0.1941, 0.2179, 0.2404], ["Sn", 0.7797, 0.367, 0.2553], ["O", 0.4848, 0.6239, 0.5113], ["O", 0.8447, 0.8775, 0.9975], ["Sn", 0.4027, 0.5148, 0.6382], ["O", 0.0534, 0.216, 0.8082], ["O", 0.8581, 0.886, 0.266], ["O", 0.8943, 0.8736, 0.6835], ["Zr", 0.0908, 0.5838, 0.7387], ["O", 0.229, 0.5307, 0.6369], ["O", 0.117, 0.9254, 0.3316], ["Zr", 0.9636, 0.9014, 0.4351], ["O", 0.3133, 0.3094, 0.9998]]}, "run_times": ["r²SCAN and HSE06 on the channel in our DFT code, 2 runs (3 to 12 atoms): 10 to 58 s each on 16 vCPUs (AMD EPYC).", "melt, quench and vibrations of the glass with PET-MAD, 6 runs (105 atoms): 1,659 to 2,196 s each on 4 vCPUs (AMD EPYC).", "r²SCAN relaxation of the glass in our DFT code, 6 runs (105 atoms): 96 to 334 s each on 16 vCPUs (AMD EPYC, Intel Xeon).", "levels of the glass in our DFT code, once with HSE06 and twice with dielectric-dependent PBE0, 6 runs (105 atoms): 301 to 720 s each on 16 vCPUs (AMD EPYC, Intel Xeon).", "melt and quench of the film with PET-MAD, 16 runs (147 atoms): 1,055 to 3,185 s each on 4 vCPUs (AMD EPYC, Intel Xeon).", "relaxation of the sheet on the film with PET-MAD and D3, 16 runs (183 atoms): 414 to 853 s each on 4 vCPUs (AMD EPYC).", "r²SCAN+rVV10 relaxation of the stack in our DFT code, 16 runs (183 atoms): 95 to 271 s each on 16 vCPUs (AMD EPYC, Intel Xeon)."]}